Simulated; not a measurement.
{"formula": "Ca5Cu3", "space_group": "P4/mmm", "property": "relaxed structure and formation energy", "method": {"name": "r²SCAN", "program": "dft", "known_error": "On layered and molecular crystals in our tests, it missed measured formation enthalpies by 0.09 eV per atom on average, and without dispersion forces made volumes 4% too large. Its competing phases and elements may have used any of our builds. Put on one zero, their energies agreed within 0.13 meV per atom in nine of ten, but about one magnetic run in fifty ended in another state."}, "notes": ["A learned potential took the relaxation's first steps, and DFT finished it. No distortion of lower symmetry was looked for, except any that an order of spins or orbitals brings, so the crystal may be unstable against one.", "The hull is built from a list of measured and predicted phases of these elements, in the same method. Most of those were relaxed by a learned potential and then loosely by DFT, which in a few left the potential's cell as it was.", "In our tests the cohesive energies of 22 transition metals missed by 0.4 eV per atom on average, and a compound carries its elements' errors in proportion.", "The states at the Fermi level are averaged over about 0.1 eV.", "A label such as Ca1 counts that element's sites, in the structure's order.", "The formation energy is relative to fcc Ca and fcc Cu."], "caution": "Some of these results are doubtful; see the notes after them.", "structure": {"cell": {"a": 3.589, "c": 16.644}, "sites": [["Ca", "1a", 0, 0, 0], ["Ca", "2g", 0, 0, 0.2077], ["Ca", "2h", 0.5, 0.5, 0.397], ["Cu", "1b", 0, 0, 0.5], ["Cu", "2h", 0.5, 0.5, 0.1051]], "relaxed_in": "r²SCAN", "before_relaxation": {"source": "a calculated one from the Alexandria database", "space_group": "P4/mmm", "cell": {"a": 3.623, "c": 16.519}, "sites": [["Ca", "1a", 0, 0, 0], ["Ca", "2g", 0, 0, 0.2109], ["Ca", "2h", 0.5, 0.5, 0.3954], ["Cu", "1b", 0, 0, 0.5], ["Cu", "2h", 0.5, 0.5, 0.107]]}}, "values": {"formation_energy_eV_per_atom": -0.002, "energy_above_hull_meV_per_atom": 88, "cohesive_energy_eV_per_atom": 2.76, "band_gap_eV": 0.0, "states_at_fermi_level_per_eV_per_atom": 0.8, "unenhanced_sommerfeld_coefficient_mJ_per_K2_per_mol_of_atoms": 1.89, "density_g_per_cm3": 3.03, "volume_Å3_per_atom": 26.8, "magnetic_order": "none", "dimensions_of_bonding": 2, "is_polar": false, "nearest_neighbours_Å": {"Ca–Cu": 3.06}, "neighbours": {"Ca1": "8 Cu at 3.08 Å and 6 Ca (2 at 3.46 and 4 at 3.59 Å)", "Ca2": "4 Cu at 3.06 Å and 5 Ca (1 at 3.46 and 4 at 3.59 Å)", "Ca3": "4 Cu at 3.06 Å and 5 Ca (1 at 3.43 and 4 at 3.59 Å)", "Cu1": "8 Ca at 3.06 Å [cube]", "Cu2": "8 Ca (4 at 3.06 and 4 at 3.08 Å) and 5 Cu (1 at 3.50 and 4 at 3.59 Å)"}, "lowest_mixture_of_other_formulas": [{"formula": "Ca2Cu", "space_group": "Pnma", "share_of_atoms": 0.75, "formation_energy_eV_per_atom": -0.084, "structure_is_from": "the Materials Project"}, {"formula": "CaCu", "space_group": "P2_1/m", "share_of_atoms": 0.25, "formation_energy_eV_per_atom": -0.108, "structure_is_from": "the Materials Project"}], "energy_above_that_mixture_meV_per_atom": 88}, "notes_on_the_results": {"notes": ["The strongest bonds, judged by their lengths, form layers, and the shortest contact between those is Ca–Ca at 4.04 Å.", "Another structure of this formula, one built by analogy in space group I4/mcm, lies 56 meV per atom below the crystal. That structure has a formation energy of −0.058 eV per atom and 27.0 Å³ per atom, and is listed with 16 atoms in its primitive cell. On its own mesh of k-points, that structure's gap is zero in r²SCAN.", "No lower state came from starting with parallel spins.", "The Ca–Ca contact of 4.04 Å isn't counted as a bond, but is at most 5% longer than the bonds in Ca metal, so the crystal's bonding may well be three-dimensional after all."]}, "run_times": {"relaxation_and_ground_state": ["The learned potential PET-MAD, first guess at the structure, which DFT may not use (8 atoms): 22 s on 4 vCPUs (Intel Xeon).", "r²SCAN single point, 4 runs (8 atoms): from 9 s (196 k-points, light settings) to 29 s (196 k-points, spin-polarised, light settings) on 4 vCPUs (Intel Xeon), summing to 79 s.", "r²SCAN relaxation, 2 runs (8 atoms): 9 s (256 k-points, 5 steps) and 10 s (392 k-points, 4 steps) on 16 vCPUs (Intel Xeon).", "r²SCAN single point with band energies (8 atoms, 256 k-points, bands at 123 k-points): 11 s on 16 vCPUs (Intel Xeon).", "Together these used 15 vCPU-minutes."]}}